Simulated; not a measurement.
{"formula": "Ti3O3N2", "space_group": "Cmc2_1", "property": "electric field gradients and quadrupole couplings", "method": {"name": "r²SCAN", "program": "dft", "known_error": "In our tests on 74 crystals, 83 quadrupole couplings of various elements lay typically 10% from the measured ones, and within 25% four times in five, though small ones can be far off."}, "notes": ["The gradients are for atoms at rest. Vzz is the tensor's principal value of largest size. A coupling is the size of eQVzz/h, for the isotope's tabulated quadrupole moment Q (Stone, IAEA, INDC(NDS)-0833, 2021). A site's number counts its element's sites in the structure's order.", "The remaining notes are on the crystal's structure and ground state.", "The gap in r²SCAN is typically 20 to 30% too narrow, by our tests."], "caution": "Some of these results are doubtful; see the notes after them.", "structure": {"cell": {"a": 3.74, "b": 9.86, "c": 9.971}, "sites": [["Ti", "4a", 0, 0.1339, 0], ["Ti", "4a", 0, 0.1345, 0.3908], ["Ti", "4a", 0, 0.1946, 0.6954], ["O", "4a", 0, 0.0454, 0.8222], ["O", "4a", 0, 0.246, 0.1805], ["O", "4a", 0, 0.3139, 0.5188], ["N", "4a", 0, 0.0463, 0.5585], ["N", "4a", 0, 0.3029, 0.8645]], "relaxed_in": "r²SCAN", "starting_structure": "a calculated one from the Materials Project"}, "values": {"sites": {"Ti1": {"Vzz_1e21_V_per_m2": -4.96, "asymmetry": 0.69, "isotope": "49Ti", "quadrupole_coupling_size_MHz": 29.6, "highest_NQR_line_MHz": 6.03}, "Ti2": {"Vzz_1e21_V_per_m2": -4.24, "asymmetry": 0.55, "isotope": "49Ti", "quadrupole_coupling_size_MHz": 25.3, "highest_NQR_line_MHz": 5.25}, "Ti3": {"Vzz_1e21_V_per_m2": -5.75, "asymmetry": 0.22, "isotope": "49Ti", "quadrupole_coupling_size_MHz": 34.4, "highest_NQR_line_MHz": 7.33}, "O1": {"Vzz_1e21_V_per_m2": 1.55, "asymmetry": 0.96, "isotope": "17O", "quadrupole_coupling_size_MHz": 0.96, "highest_NQR_line_MHz": 0.256}, "O2": {"Vzz_1e21_V_per_m2": -1.84, "asymmetry": 0.87, "isotope": "17O", "quadrupole_coupling_size_MHz": 1.14, "highest_NQR_line_MHz": 0.308}, "O3": {"Vzz_1e21_V_per_m2": -0.98, "asymmetry": 0.86, "isotope": "17O", "quadrupole_coupling_size_MHz": 0.605, "highest_NQR_line_MHz": 0.164}, "N1": {"Vzz_1e21_V_per_m2": -2.17, "asymmetry": 0.93, "Vzz_axis": "at 40° to its shortest bond (to Ti)", "isotope": "14N", "quadrupole_coupling_size_MHz": 1.07, "highest_NQR_line_MHz": 1.06}, "N2": {"Vzz_1e21_V_per_m2": 1.22, "asymmetry": 1.0, "isotope": "14N", "quadrupole_coupling_size_MHz": 0.601, "highest_NQR_line_MHz": 0.601}}}, "ground_state": {"method": "r²SCAN", "program": "dft", "energy_above_hull_meV_per_atom": 60, "magnetic_order": "none"}, "notes_on_the_results": {"notes": ["By Löwdin's projections, N1's p orbital along the axis of Vzz holds 1.41 electrons, and the two across it 1.35 each on average; N2's p orbital along the axis of Vzz holds 1.41 electrons, and the two across it 1.43 each on average. These counts move charge from anions to cations, so they compare only between sites with like neighbours, and to about 0.03 electron. In our tests an imbalance of under 0.2 electron followed the gradient poorly.", "Where the asymmetry is near 1, Vzz's sign and axis say little.", "The remaining notes are on the crystal's structure and ground state.", "Another structure of this formula, one from the Materials Project in space group Cm, lies 49 meV per atom below the crystal."]}, "run_times": {"this_property": ["r²SCAN single point with electric field gradients (16 atoms, 240 k-points): 26 s on 4 vCPUs (AMD EPYC).", "r²SCAN single point (16 atoms, 240 k-points): 34 s on 4 vCPUs (AMD EPYC).", "Together these used 4.0 vCPU-minutes."]}}